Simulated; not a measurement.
{"reaction": "[Ga(H₂O)₆]³⁺ + C₂H₆O₇P₂²⁻ ⇌ [Ga(C₂H₆O₇P₂)(H₂O)₄]⁺ + 2 H₂O", "what": "Binding of C₂H₆O₇P₂²⁻, to give Ga(III) with 1 × 1-hydroxyethane-1,1-diphosphonate, at a net charge of +1", "ligand": {"name": "1-hydroxyethane-1,1-diphosphonate", "as_a_neutral_molecule": "C₂H₈O₇P₂", "SMILES_without_its_movable_protons,_and_with_its_donors_numbered": "[O-:1]P([O-:2])(=[O:3])C(C)([O-:7])P([O-:4])([O-:5])=[O:6]"}, "about": "An equilibrium in water at 25 °C and infinite dilution, of the sort that decides what wet etches, cleans and polishes dissolve and keep in solution. A complex here has one central atom, and is given in its lowest form found, with whatever number of bound waters that has. Ions and ligands are crossed to fill series, so many of these species would really precipitate, polymerise or react further, or form too slowly to be seen, and none of that is considered.", "series": ["Binding of C₂H₆O₇P₂²⁻, to give M(III) with 1 × 1-hydroxyethane-1,1-diphosphonate, at a net charge of +1", "Binding of L, with a charge of −2, to give Ga(III) with 1 × L, at a net charge of +1", "Binding of C₂H₆O₇P₂²⁻, to give Ga(III) with n × 1-hydroxyethane-1,1-diphosphonate, at a net charge of +3 − 2n"], "method": {"solvent": "There are two models of the water, both inside a continuum. The fuller one gives each solute 12 explicit outer waters, beyond any that are bound to its centre. The other has no outer waters. The continuum has no hydrogen bonds, and hydrates small or highly charged ions too weakly, so without outer waters a reaction that neutralises charge is often too favourable by many powers of ten.", "structures": "The learned potential OrbMol-v2, with a cheap continuum and corrections from DFT, searched the number of bound waters, the donors, the protons' places, the shape and the conformation. The lowest forms were then relaxed in B3LYP-D4 by PySCF, in C-PCM water with SMD's radii, with def2-SVP on H to F, def2-TZVP on heavier atoms (less the main groups' f functions), and diffuse functions on N, chalcogens and halogens. They were ranked by their free energy in ωB97M-V, the main method, less 8 kJ/mol for each bound water, which is our estimate of its gain from outer waters. The lowest was given outer waters, as were any close second and any likely form with one or two more bound waters, which may last only among outer ones. The lowest of those was then taken, by that method and the potential's vibrations, or by DFT's own where those were in doubt. It's used in every method. The model with no outer waters uses the form from which that cluster was begun, which needn't be its own lowest. Except under its clusters, a species is described below as it is with no outer waters.", "outer_waters": "The learned potential searched about 250 arrangements of the outer waters on that form, and B3LYP-D4 relaxed the whole of the likeliest cluster in which the solute keeps its protons and ligands. Its vibrations are from one-sided differences of DFT's forces, less the potential's estimate of their anharmonic error. A solute X has the chemical potential of X(H₂O)₁₂, less that of (H₂O)₁₂ at a twelfth of the liquid's concentration. One minimum so stands for the liquid's many arrangements. Bound waters may come off as it relaxes, which leaves more than 12 outer ones, and those further ones are subtracted at water's own chemical potential. The solute's conformation isn't searched again among the waters, so it may keep an inner hydrogen bond that they would really open. A free ligand, or an ion with only water's ligands, usually has the mean of two or three independent searches. Any CCSD(T) value with outer waters is ωB97M-V's, plus what CCSD(T) changes in the reaction without them, in which each proton is for this counted as H₃O⁺ less H₂O. There is none if a species has another form among the waters.", "free_energies": "All methods share the terms for nuclear motion: a rigid rotor with B3LYP-D4's unscaled harmonic vibrations, from differences of its forces, with Grimme's free-rotor entropy for modes under about 100 cm⁻¹. Small imaginary wavenumbers, which waters' nearly free turns often give, count as real. The terms include the spin's multiplicity and the symmetry number, which for a complex and its clusters is that of its donors on the nearest ideal polyhedron, halved if it's chiral and its ligand isn't. A linear complex has the whole molecule's, if that is larger. Other forms, conformers and orbital degeneracy aren't counted. Solutes are at 1 mol/L, and water is the pure liquid.", "open_forms": "Where one of the free ligand's lowest forms was closed by a hydrogen bond from an acidic OH, its open conformers were searched too, and the lowest was also given outer waters, unless it lay far higher.", "energies": "Final energies are single points by PySCF, in the def2-TZVPD basis with density fitting, in SMD's continuum of water at 25 °C, with SMD18's radii for Br and I and at least 2 Å for each metal. Elements past Kr have def2's scalar-relativistic core potentials, and there is no other relativity, no spin–orbit coupling and no counterpoise correction. The second continuum is C-PCM, with 1.2 times the van der Waals radii (1.32 Å for H, and at least 2.4 Å for metals) and no surface tensions. The values in a vacuum are on the same structures. There most ions with two or more negative charges don't bind their last electrons, which only the basis holds in.", "water": "With outer waters, a water molecule's chemical potential is the step from (H₂O)₁₂ to (H₂O)₁₃, by the means of about 16 searches of each. Without them, it's that of one molecule in the continuum, at 55.34 mol/L.", "properties": "Charges, spins and Wiberg's bond orders are of ωB97M-V's orbitals in SMD, in intrinsic atomic orbitals that are built on the free atoms' Hartree–Fock orbitals. The frontier levels are that calculation's too, where the lowest empty one is often a diffuse state, and the dipole is about the centre of mass.", "tests": "Of 464 species that were searched again with twice the starts, 13 came out over 14 kJ/mol lower with outer waters, which is 2.5 powers of ten in a constant, and 13 as much higher. The largest fall was 25 kJ/mol. Of 925 searches of outer waters on ions that had several, 1 ended over 25 kJ/mol above their middle one, or the lower of two. Such a stray is left out, but wouldn't be noticed in a complex with a ligand, which nearly always has only one. In 189 reactions with no outer waters, ωB97M-V/def2-QZVPPD was 2.9 kJ/mol from the main method on average (4.2% of their free energies' mean size). In 189 reactions with no outer waters, ωB97M-V by Psi4 was 0.9 kJ/mol from the main method on average (1.3% of their free energies' mean size).", "runs": "The runs below include those on rival forms, whose warnings needn't apply to the forms that are used."}, "results": [{"model": "with 12 outer waters", "equation": "[Ga(H₂O)₆]³⁺ + C₂H₆O₇P₂²⁻ ⇌ [Ga(C₂H₆O₇P₂)(H₂O)₄]⁺ + 2 H₂O", "known_error": "Against 553 binding constants that were measured, or follow from measured constants, ωB97M-V's values with 12 outer waters were 2.5 powers of ten off on average (50% of their mean size), with a mean error of +1.8. The other methods' average misses were: PBE0-D3(BJ) 3.3, r²SCAN-D4 2.9, CCSD(T) 2.5 (on 131). Between like-charged cases that differ only in the ion or the ligand, the 2741 changes were off by 67% of their measured mean size, and 92% of the 1754 of a power of ten or more had the right sign. Within one oxidation state, the 2708 changes were off by 67% of their measured mean size, and 92% of the 1736 of a power of ten or more had the right sign. The check of ωB97M-V, whose marks were 2 powers of ten, 50% and 85%, was missed. For the 172 with a ligand that we class, like this one, as binding by two donors, the mean error was +2.3, with a standard deviation of 1.8. For the 22 with this case's charges, the mean error was +1.6, with a standard deviation of 1.7. For the 7 with this ion, the mean error was +3.3, with a standard deviation of 3.2. For the 5 with this ligand, the mean error was +2.5, with a standard deviation of 1.8.", "scatter": "Independent searches of one solute's outer waters scatter by about 6 kJ/mol, which here is a standard deviation of about 1.3 in the value.", "log₁₀ K of binding": {"ωB97M-V": 7.7, "PBE0-D3(BJ)": 9.7, "r²SCAN-D4": 8.1}, "agreement": "The 3 methods agree in sign, and span 2.0, or 26% of ωB97M-V's value. They share the structures and the model of the water, whose errors aren't in that spread."}, {"model": "with no outer waters", "equation": "[Ga(H₂O)₆]³⁺ + C₂H₆O₇P₂²⁻ ⇌ [Ga(C₂H₆O₇P₂)(H₂O)₄]⁺ + 2 H₂O", "known_error": "Against 553 binding constants that were measured, or follow from measured constants, ωB97M-V's values with no outer waters were 9.3 powers of ten off on average (185% of their mean size), with a mean error of +9.3. The other methods' average misses were: PBE0-D3(BJ) 10.0, r²SCAN-D4 10.1, LC-ωPBE-D3(BJ) 10.4, CCSD(T) 9.1 (on 188). Between like-charged cases that differ only in the ion or the ligand, the 2741 changes were off by 121% of their measured mean size, and 93% of the 1754 of a power of ten or more had the right sign. Within one oxidation state, the 2708 changes were off by 120% of their measured mean size, and 93% of the 1736 of a power of ten or more had the right sign. The check of ωB97M-V, whose marks were 2 powers of ten, 50% and 85%, was missed. For the 172 with a ligand that we class, like this one, as binding by two donors, the mean error was +9.8, with a standard deviation of 4.6. For the 22 with this case's charges, the mean error was +14.4, with a standard deviation of 6.3. For the 7 with this ion, the mean error was +16.2, with a standard deviation of 8.6. For the 5 with this ligand, the mean error was +17.5, with a standard deviation of 4.3.", "log₁₀ K of binding": {"ωB97M-V": 24.7, "PBE0-D3(BJ)": 26.0, "r²SCAN-D4": 25.1, "LC-ωPBE-D3(BJ)": 25.8}, "agreement": "The 4 methods agree in sign, and span 1.3, or 5% of ωB97M-V's value. They share the structures and the model of the water, whose errors aren't in that spread.", "in_another_continuum": {"ωB97M-V in C-PCM": 40.6}}], "free_energy's_parts_kJ_per_mol": {"ωB97M-V energy in a vacuum": -2523.4, "ωB97M-V SMD solvation": 2391.1, "B3LYP-D4 nuclear motion, with spin and symmetry": -8.5, "total with no outer waters": -140.8, "ωB97M-V change to the model with outer waters": 96.9, "total with 12 outer waters": -43.9}, "species": [{"species": "[Ga(H₂O)₆]³⁺", "spin": "singlet", "coordination_number": 6, "shape": "octahedral", "bonds_to_the_centre": [{"donor": "H₂O", "B3LYP-D4_lengths_Å": [1.991, 1.992, 1.993, 1.997, 1.997, 1.997], "ωB97M-V_bond_orders": [0.4, 0.4, 0.4, 0.41, 0.41, 0.41]}], "ωB97M-V_charges_e": {"Ga": 1.45, "H₂O, on average": 0.26}, "most_positive_proton": {"on": "O", "ωB97M-V_charge_e": 0.459, "B3LYP-D4_bond_length_Å": 0.974}, "ωB97M-V_levels_eV": {"highest filled": -13.334, "lowest empty": 0.024}, "ωB97M-V_dipole_D": 5.44, "ωB97M-V_SMD_solvation_energy_kJ_per_mol": -2002.0, "B3LYP-D4_zero_point_energy_kJ_per_mol": 399.4, "symmetry_number": 24, "searched": {"relaxations by the learned potential": 264, "constitutions ranked by DFT": 7, "forms that DFT began to relax": 4}, "its_clusters_with_outer_waters": [{"hydrogen_bonds_given_to_the_outer_waters": 12, "hydrogen_bonds_taken_from_them": 1, "ωB97M-V_charge_on_them_e": 1.03, "B3LYP-D4_bonds_to_the_centre_Å": {"H₂O": [1.981, 1.985, 1.989, 1.994, 2.031, 2.034]}, "ωB97M-V_chemical_potential_less_that_with_no_outer_waters_kJ_per_mol": -91.6}, {"hydrogen_bonds_given_to_the_outer_waters": 12, "hydrogen_bonds_taken_from_them": 2, "ωB97M-V_charge_on_them_e": 1.04, "B3LYP-D4_bonds_to_the_centre_Å": {"H₂O": [1.981, 1.982, 1.991, 1.997, 2.013, 2.026]}, "ωB97M-V_chemical_potential_less_that_with_no_outer_waters_kJ_per_mol": -92.7}, {"hydrogen_bonds_given_to_the_outer_waters": 12, "hydrogen_bonds_taken_from_them": 1, "ωB97M-V_charge_on_them_e": 1.04, "B3LYP-D4_bonds_to_the_centre_Å": {"H₂O": [1.988, 1.988, 1.991, 1.993, 2.008, 2.031]}, "ωB97M-V_chemical_potential_less_that_with_no_outer_waters_kJ_per_mol": -103.5}]}, {"species": "C₂H₆O₇P₂²⁻", "spin": "singlet", "the_ligands'_movable_protons_are_on": {"phosphoryl O": 2, "alcohol O": 1}, "most_positive_proton": {"on": "O", "ωB97M-V_charge_e": 0.421, "B3LYP-D4_bond_length_Å": 0.972}, "ωB97M-V_most_negative_donor's_charge_e": -1.14, "ωB97M-V_levels_eV": {"highest filled": -9.209, "lowest empty": 0.97}, "ωB97M-V_dipole_D": 12.96, "ωB97M-V_SMD_solvation_energy_kJ_per_mol": -886.7, "B3LYP-D4_zero_point_energy_kJ_per_mol": 276.3, "symmetry_number": 1, "searched": {"relaxations by the learned potential": 528, "constitutions ranked by DFT": 3, "forms that DFT began to relax": 5}, "other_forms": [{"form": "C₂H₆O₇P₂²⁻", "spin": "singlet", "the_ligands'_movable_protons_are_on": {"phosphoryl O": 2, "alcohol O": 1}, "conformation": "closed by a hydrogen bond from an acidic OH to another of its oxygens", "free_energy_above_it_with_no_outer_waters_kJ_per_mol": {"ωB97M-V": -16.5, "PBE0-D3(BJ)": -21.4, "r²SCAN-D4": -20.1, "LC-ωPBE-D3(BJ)": -18.7}}], "forms_compared_with_outer_waters": {"about": "Each is from its own search, and as DFT left it. Their free energies are by ωB97M-V and the learned potential's vibrations, and are unsure by about 10 kJ/mol. ", "forms": [{"form": "C₂H₆O₇P₂²⁻", "spin": "singlet", "the_ligands'_movable_protons_are_on": {"phosphoryl O": 2, "alcohol O": 1}, "free_energy_kJ_per_mol": 0}, {"form": "C₂H₆O₇P₂²⁻", "spin": "singlet", "the_ligands'_movable_protons_are_on": {"phosphoryl O": 2, "alcohol O": 1}, "conformation": "closed by a hydrogen bond from an acidic OH to another of its oxygens", "free_energy_kJ_per_mol": 5}]}, "its_clusters_with_outer_waters": [{"hydrogen_bonds_given_to_the_outer_waters": 3, "hydrogen_bonds_taken_from_them": 12, "ωB97M-V_charge_on_them_e": -0.51, "ωB97M-V_chemical_potential_less_that_with_no_outer_waters_kJ_per_mol": -48.8}, {"hydrogen_bonds_given_to_the_outer_waters": 3, "hydrogen_bonds_taken_from_them": 10, "ωB97M-V_charge_on_them_e": -0.44, "ωB97M-V_chemical_potential_less_that_with_no_outer_waters_kJ_per_mol": -50.6}, {"hydrogen_bonds_given_to_the_outer_waters": 2, "hydrogen_bonds_taken_from_them": 11, "ωB97M-V_charge_on_them_e": -0.51, "ωB97M-V_chemical_potential_less_that_with_no_outer_waters_kJ_per_mol": -40.6}]}, {"species": "[Ga(C₂H₆O₇P₂)(H₂O)₄]⁺", "spin": "singlet", "coordination_number": 6, "shape": "octahedral", "opposite_each_other": ["H₂O and H₂O", "H₂O and phosphoryl O of C₂H₆O₇P₂", "H₂O and phosphoryl O of C₂H₆O₇P₂"], "bonds_to_the_centre": [{"donor": "phosphoryl O of C₂H₆O₇P₂", "B3LYP-D4_lengths_Å": [1.951, 1.953], "ωB97M-V_bond_orders": [0.47, 0.47]}, {"donor": "H₂O", "B3LYP-D4_lengths_Å": [2.016, 2.017, 2.021, 2.026], "ωB97M-V_bond_orders": [0.39, 0.38, 0.39, 0.38]}], "ωB97M-V_charges_e": {"Ga": 1.34, "C₂H₆O₇P₂": -1.15, "H₂O, on average": 0.2}, "the_ligands'_movable_protons_are_on": {"phosphoryl O": 2, "alcohol O": 1}, "most_positive_proton": {"on": "O", "ωB97M-V_charge_e": 0.453, "B3LYP-D4_bond_length_Å": 0.973}, "ωB97M-V_levels_eV": {"highest filled": -10.118, "lowest empty": 0.353}, "ωB97M-V_dipole_D": 21.59, "ωB97M-V_SMD_solvation_energy_kJ_per_mol": -436.0, "B3LYP-D4_zero_point_energy_kJ_per_mol": 550.1, "symmetry_number": 2, "searched": {"relaxations by the learned potential": 924, "constitutions ranked by DFT": 82, "forms that DFT began to relax": 10}, "B3LYP-D4_harmonic_wavenumbers_cm⁻¹": "71i 44i 42 87 88 138 147 155 163 169 173 180 194 200 203 223 227 236 242 255 264 278 292 309 326 333 356 360 373 382 407 415 418 432 454 462 464 484 504 509 554 563 628 689 702 715 747 793 858 878 929 972 974 984 995 1005 1037 1079 1118 1128 1149 1173 1329 1389 1434 1449 1578 1588 1593 1598 3050 3116 3121 3137 3160 3703 3716 3717 3721 3724 3765 3766 3791 3794", "B3LYP-D4_atoms_Å": "Ga 0.000 0.000 0.000; O -1.176 1.559 0.051; P -0.624 2.944 0.446; O 0.177 2.944 1.709; O -1.852 3.941 0.610; C 0.321 3.595 -1.018; C 1.216 4.756 -0.590; O -0.630 4.081 -1.970; P 1.239 2.173 -1.778; O 1.455 1.094 -0.700; O 2.651 2.787 -2.151; O 0.456 1.679 -2.960; H 1.703 5.191 -1.473; H 0.608 5.533 -0.103; H 1.987 4.420 0.114; O -0.565 -0.503 -1.869; O 0.704 0.354 1.861; O 1.150 -1.658 0.004; O -1.506 -1.111 0.776; H -2.344 4.119 -0.212; H -0.906 3.348 -2.548; H 3.267 2.185 -2.609; H -1.523 -0.631 -1.976; H -0.295 0.246 -2.479; H 0.220 -0.104 2.569; H 0.596 1.338 2.026; H 0.884 -2.375 -0.598; H 1.325 -2.067 0.870; H -1.594 -2.027 0.456; H -2.391 -0.708 0.722", "its_clusters_with_outer_waters": [{"hydrogen_bonds_given_to_the_outer_waters": 8, "hydrogen_bonds_taken_from_them": 4, "ωB97M-V_charge_on_them_e": 0.58, "B3LYP-D4_bonds_to_the_centre_Å": {"phosphoryl O of C₂H₆O₇P₂": [1.956, 1.979], "H₂O": [1.98, 2.011, 2.032, 2.039]}, "ωB97M-V_chemical_potential_less_that_with_no_outer_waters_kJ_per_mol": -63.7}], "the_first_cluster's_B3LYP-D4_atoms_Å": "Ga 0.000 0.000 0.000; O -0.763 1.785 0.240; P 0.047 3.069 0.482; O 1.066 2.942 1.586; O -0.976 4.218 0.791; C 0.900 3.519 -1.124; C 2.277 4.121 -0.845; O 0.154 4.497 -1.849; P 1.035 1.978 -2.145; O 1.367 0.825 -1.169; O 2.231 2.154 -3.143; O -0.241 1.781 -2.916; H 2.728 4.455 -1.789; H 2.184 4.985 -0.171; H 2.941 3.384 -0.376; O -1.160 -0.384 -1.597; O 1.188 0.260 1.637; O 0.830 -1.780 -0.250; O -1.488 -0.781 1.142; H -1.945 4.001 0.515; H -0.695 4.127 -2.139; H 3.191 1.977 -2.817; H -2.145 -0.311 -1.434; H -0.947 0.311 -2.271; H 0.771 -0.107 2.457; H 1.286 1.239 1.786; H 0.223 -2.541 -0.028; H 1.720 -1.937 0.170; H -1.173 -0.941 2.075; H -2.241 -0.142 1.230; O -3.746 0.015 -1.208; H -3.828 0.290 -0.267; H -4.398 -0.686 -1.352; O -3.506 1.074 1.392; H -3.482 1.983 0.993; H -4.368 0.988 1.828; O 4.638 1.698 -2.374; H 5.077 1.095 -2.994; H 4.525 1.184 -1.531; O -1.068 -3.521 0.410; H -1.629 -2.758 0.644; H -1.506 -3.937 -0.350; O -2.021 1.378 3.935; H -2.457 1.390 3.060; H -1.380 2.132 3.936; O 3.896 0.561 -0.057; H 3.900 -0.384 0.195; H 2.971 0.711 -0.349; O -5.355 5.295 0.229; H -5.151 6.133 -0.218; H -6.167 4.982 -0.201; O -0.425 -0.715 3.561; H -1.016 0.035 3.858; H -0.381 -1.364 4.279; O -2.942 2.464 -2.391; H -3.312 1.589 -2.156; H -1.992 2.285 -2.560; O -3.317 3.486 0.095; H -4.057 4.141 0.110; H -3.204 3.188 -0.848; O -0.106 3.355 4.032; H 0.524 3.142 4.737; H 0.392 3.221 3.190; O 3.306 -2.114 0.733; H 3.355 -2.222 1.697; H 3.771 -2.884 0.369"}], "run_times": ["a search by a learned potential (OrbMol-v2, with a cheap continuum), with single points by B3LYP-D4 in C-PCM water in PySCF, 2 runs (3 to 22 atoms): 18 to 231 s each on 8 vCPUs (AMD EPYC).", "relaxation of the likeliest forms by B3LYP-D4 in C-PCM water, in PySCF, 3 runs (17 to 19 atoms): 205 to 287 s each on 8 vCPUs (AMD EPYC).", "a search by a learned potential (OrbMol-v2, with a cheap continuum), with single points and forces by B3LYP-D4 in C-PCM water in PySCF (22 atoms): 124 s on 8 vCPUs (Intel Xeon).", "relaxation of the likeliest forms by B3LYP-D4 in C-PCM water, in PySCF (3 atoms): 17 s on 4 vCPUs (AMD EPYC).", "vibrations by B3LYP-D4 in C-PCM water, in PySCF (3 atoms): 5 s on 4 vCPUs (AMD EPYC).", "def2-TZVPD single points in PySCF, in four functionals in SMD water, and in ωB97M-V also in C-PCM and a vacuum, 9 runs (3 to 19 atoms): 11 to 517 s each on 4 vCPUs (AMD EPYC, Intel Xeon).", "vibrations by B3LYP-D4 in C-PCM water, in PySCF, 3 runs (17 to 19 atoms): 278 to 328 s each on 16 vCPUs (AMD EPYC, Intel Xeon).", "a search of outer waters by a learned potential (OrbMol-v2, with a cheap continuum), 10 runs (53 to 66 atoms): 618 to 1,403 s each on 32 vCPUs (AMD EPYC, Intel Xeon).", "relaxation with outer waters by B3LYP-D4 in C-PCM water, in PySCF, 9 runs (53 to 55 atoms): 677 to 1,436 s each on 16 vCPUs (AMD EPYC, Intel Xeon).", "vibrations with outer waters by B3LYP-D4 in C-PCM water, in PySCF, 17 runs (53 to 66 atoms): 1,542 to 4,005 s each on 32 vCPUs (AMD EPYC, Intel Xeon).", "def2-TZVPD single points in PySCF, in three functionals in SMD water, 3 runs (55 atoms): 912 to 1,044 s each on 16 vCPUs (AMD EPYC).", "a search by a learned potential (OrbMol-v2, with a cheap continuum), with single points by B3LYP-D4 in C-PCM water in PySCF, 2 runs (17 to 33 atoms): 123 to 842 s each on 16 vCPUs (AMD EPYC).", "a search by a learned potential (OrbMol-v2, with a cheap continuum), with single points and forces by B3LYP-D4 in C-PCM water in PySCF, 3 runs (17 to 33 atoms): 117 to 1,105 s each on 16 vCPUs (AMD EPYC, Intel Xeon).", "def2-TZVPD single points in PySCF, in three functionals in SMD water, 6 runs (53 atoms): 619 to 843 s each on 32 vCPUs (AMD EPYC, Intel Xeon).", "relaxation of the likeliest forms by B3LYP-D4 in C-PCM water, in PySCF, 3 runs (30 to 33 atoms): 560 to 666 s each on 16 vCPUs (AMD EPYC, Intel Xeon).", "def2-TZVPD single points in PySCF, in four functionals in SMD water, and in ωB97M-V also in C-PCM and a vacuum, 7 runs (30 to 33 atoms): 858 to 1,465 s each on 8 vCPUs (AMD EPYC).", "vibrations by B3LYP-D4 in C-PCM water, in PySCF (30 atoms): 1,326 s on 32 vCPUs (Intel Xeon).", "relaxation with outer waters by B3LYP-D4 in C-PCM water, in PySCF (66 atoms): 2,183 s on 32 vCPUs (AMD EPYC).", "def2-TZVPD single points in PySCF, in three functionals in SMD water (66 atoms): 1,170 s on 60 vCPUs (AMD EPYC)."]}